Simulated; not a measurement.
{"formula": "K2Ca6Si4O15", "space_group": "P2/c", "property": "point defect", "of": {"defect": "interstitial O"}, "method": {"name": "r²SCAN supercell at one k-point, searched from several starting structures in PBEsol, relaxed in VASP, given its energies by single points in our DFT code, corrected for its size, and set against HSE06's band edges", "program": "VASP 6.6.1 for the supercells' structures, with our DFT code for their energies, our DFT code for the band edges and the permittivity, and pydefect 0.10.1 for the correction", "known_error": "This sort of defect wasn't checked systematically, but donors' levels deeper than 0.1 eV were 0.4 eV from measured ones on average, and anion vacancies' 0.6 eV; formation energies were 0.5 eV off for Schottky and Frenkel pairs, nearly all in halides, and a like calculation of neutral oxygen vacancies was 0.8 eV off. All those tests but the oxygen vacancies' had VASP's energies for the supercells, and not our DFT code's. The cells weren't relaxed again in our DFT code, which would usually change the energies only slightly. A capture's relaxation and emission peak are more sensitive to that."}, "notes": ["Charges from +2 to −2 were calculated, in a supercell of 108 atoms whose images lie 9.2 Å apart. There, at one mean-value k-point, away from Γ, VASP relaxed 16 defect structures with PBEsol, and then, with r²SCAN, the best at each charge that the defect held. A relaxation stops, often at its first step in the second functional, once it is predicted to gain under 4 meV more in the first or 8 meV in the second, and that gain is counted. One that runs out of steps may have up to 50 meV left. The size correction (after Kumagai and Oba) uses a static permittivity of 8.8 to 10.5 by axis.", "The remaining notes are on the crystal's structure and ground state.", "The gap in r²SCAN is typically 20 to 30% too narrow, by our tests."], "values": {"host_band_gap_eV": 6.66, "stable_charges": [2, 1, 0, -2], "transition_levels": [{"charges": "+2/+1", "above_valence_band_eV": 0.74, "below_conduction_band_eV": 5.92}, {"charges": "+1/0", "above_valence_band_eV": 0.93, "below_conduction_band_eV": 5.73}, {"charges": "0/-2", "above_valence_band_eV": 2.75, "below_conduction_band_eV": 3.91}], "formation_energy_with_fermi_level_at_valence_band_top_eV": {"+2": 0.84, "+1": 1.58, "0": 2.51, "-1": 5.54, "-2": 8.0}, "formation_energy_with_fermi_level_in_mid_gap_eV": 1.35, "growth_for_these_energies": {"favours_the_defect": "most", "chemical_potentials_from_elements_at_0_K_eV": {"O": -1.1}, "in_equilibrium_with": ["O₂ gas at 1000 K and 1 bar"]}, "opposite_growth": {"chemical_potentials_from_elements_at_0_K_eV": {"O": -5.03}, "in_equilibrium_with": ["elemental K", "solid Ca₂SiO₄ from the Materials Project", "solid KSi from the Materials Project"], "adds_to_formation_energy_eV": 3.93}, "unpaired_electrons": {"+2": 0, "+1": 1, "0": 0, "-2": 0}, "capture_of_a_carrier": {"charge_before": 0, "captures": "electron", "zero_phonon_line_eV": 3.62, "relaxation_energy_eV": null, "mean_phonon_energy_meV": null, "huang_rhys_factor": null, "classical_barrier_to_nonradiative_capture_eV": null, "emission_peak_if_radiative_eV": null, "emission_width_at_300_K_eV": null}}, "structure": {"cell": {"a": 7.381, "b": 5.544, "c": 17.156, "beta": 90.33}, "sites": [["K", "4g", 0.0265, 0.2474, 0.417], ["Ca", "2e", 0, 0.7034, 0.25], ["Ca", "2f", 0.5, 0.6505, 0.25], ["Ca", "4g", 0.2455, 0.261, 0.5909], ["Ca", "4g", 0.4898, 0.2342, 0.4194], ["Si", "4g", 0.2241, 0.2114, 0.2369], ["Si", "4g", 0.2673, 0.2492, 0.9341], ["O", "2e", 0, 0.2574, 0.25], ["O", "4g", 0.0726, 0.252, 0.8876], ["O", "4g", 0.2464, 0.072, 0.7156], ["O", "4g", 0.2751, 0.0256, 0.9979], ["O", "4g", 0.2732, 0.3903, 0.1646], ["O", "4g", 0.2935, 0.4937, 0.9867], ["O", "4g", 0.3224, 0.3141, 0.3129], ["O", "4g", 0.4473, 0.2075, 0.8806]], "relaxed_in": "r²SCAN", "starting_structure": "a calculated one from the Open Quantum Materials Database"}, "ground_state": {"method": "r²SCAN", "program": "our DFT code", "energy_above_hull_meV_per_atom": 0, "magnetic_order": "none"}, "notes_on_the_results": {"notes": ["Aligned by the mean electrostatic potential, HSE06's valence-band top lies 0.80 eV below r²SCAN's, and its conduction-band bottom 0.21 eV above r²SCAN's, whose gap is 5.65 eV with the supercell's settings. Unless it is said below, a deep level stays put while those edges move, so its depth changes by that edge's shift.", "The formation energies and levels are from single points in our DFT code with r²SCAN, at the same k-point, on the structures that VASP relaxed: the perfect cell's and the defect's at charges of +2, +1, 0, −1 and −2. The elements' energies are our DFT code's too, as the chemical potentials are. The structures, the spins, the orbitals that decide which states count and the relaxation that follows a capture are VASP's. So are r²SCAN's own gap and band edges above, and the energy by which the perfect crystal traps a carrier, which therefore compares only roughly with the energies here.", "The level (0/−2) takes more than one electron at once (negative U), and there the charge −1 lies 0.29 eV higher.", "At a charge of −2, it has 2 Si at 1.76 Å and 1 Ca at 2.45 Å. At a charge of 0, it has 1 O at 1.48 Å. At a charge of +1, with one unpaired electron and 78% of the atoms' spin on two O, it has 1 O at 1.46 Å. At a charge of +2, it has 2 O at 1.46 to 1.50 Å, and one O atom has moved 0.8 Å off its site.", "From its element at 0 K, whatever else that would form, it costs 1.10 eV less.", "At a charge of 0 the defect can capture an electron from the conduction-band bottom, which frees 3.62 eV. The energy that the atoms then give to phonons is uncertain, since before they move the captured carrier may lie partly in a band, so it isn't given, and nor is what follows from it. Any error in HSE06's gap passes into these energies. This capture is at the level (0/−1), 3.03 eV above the valence-band top and 3.62 eV below the conduction-band bottom. That isn't among the levels above, since the state at a charge of −1 misses being stable by 0.29 eV where it comes nearest. In that state, with one unpaired electron and 86% of the atoms' spin on two O, it has 2 Si at 1.83 to 1.91 Å, 1 O at 2.13 Å and 2 Ca at 2.62 to 2.67 Å. The electron is taken from its band's edge, though by this method it first traps itself in this crystal, by 0.37 eV, which would lower the zero-phonon line by as much.", "O₂ is taken as no richer than at 1000 K and 1 bar, and all else is at 0 K. With the Fermi level less than 2.66 eV below the conduction-band bottom its energy is below zero, so it would form until it had pushed the Fermi level back.", "The level (+2/+1) lies inside r²SCAN's own valence band, and would leave the gap if it moved with that edge to HSE06's. By this method, the last hole at a charge of +2 and +1 is bound hardly more deeply, if at all, than one that traps itself in the perfect crystal, which gains 0.96 eV with its self-interaction avoided. So it may belong or pass to the host, and those charges may not be stable. The charge +1 is stable by only 0.09 eV, which is within this method's error, so it may not be stable at all. Each charge's spin was chosen at a k-point that splits degenerate levels, and in PBEsol unless another came close there, so a higher one may be the true one. Only its likeliest places were calculated, so a lower one may have been missed. Only the nearest neighbours are listed, so longer bonds may be left out. HSE06 often makes so wide a gap too narrow, by a few tenths of an eV or, in the widest, by over 2 eV, so levels may lie further from one edge or both than is given, and one just inside the true gap may be missed. The edges' error also passes into the formation energies of charged states, and of those with a shallow or localised carrier."]}, "run_times": {"this_property": ["Our DFT code, r²SCAN single point (54 atoms, 12 k-points): 25 s on 4 vCPUs (AMD EPYC).", "Our DFT code, HSE06 single point with band energies (54 atoms, 8 k-points, bands at 3 k-points): 7.2 min on 16 vCPUs (AMD EPYC).", "Our DFT code, r²SCAN single point with band energies (54 atoms, 24 k-points, bands at 4 k-points): 17 s on 16 vCPUs (AMD EPYC).", "Our DFT code, r²SCAN DFPT Γ-point phonons, permittivity and Born charges with their ground state (54 atoms, 12 k-points, further k-points of its own for the field's response): 3.1 min on 16 vCPUs (AMD EPYC).", "pydefect, finite-size charge corrections, 17 runs: 2 to 5 s each on 4 vCPUs, summing to 59 s.", "Our DFT code, r²SCAN single point, 6 runs (1 k-point): from 40 s (109 atoms, charged cell) to 2.8 min (109 atoms) on 4 vCPUs (Intel Xeon), summing to 9.9 min.", "Its runs, timed or not, include those on the perfect crystal, and any on an element, but not those behind its hull of competing phases."]}}